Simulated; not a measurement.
{"formula": "FeGa2O4", "space_group": "I4_1/amd", "property": "refractive index and optical absorption", "method": {"name": "r²SCAN+U by independent particles, moved to HSE06's gap, without excitons, local fields, phonons or spin–orbit coupling", "program": "dft", "known_error": "We have no test on magnets, and in our tests on 54 other crystals with direct gaps over 1.2 eV, it missed the refractive index measured below the gap by 3% on average."}, "notes": ["In a magnet one shift for all transitions is crude, and those within an ion's own shell, which colour many such crystals, are missing.", "The onsets share the error of HSE06's gap. In our tests on 44 magnetic insulators of 3d metals, HSE06 missed the measured gap, mostly an edge of absorption, by 0.7 eV on average, and was usually too wide.", "The remaining notes are on the crystal's structure and ground state.", "In our tests on oxides, the gap in r²SCAN with a U missed measured ones by 0.5 eV on average, and was about as often too wide as too narrow.", "r²SCAN+U can choose the wrong magnetic order, or give one to a crystal that really has none.", "With a U, an order of the d orbitals can distort a crystal far more than it really does."], "caution": "The crystal's structure or ground state is in some doubt; see the notes after the results.", "structure": {"origin_choice": 2, "cell": {"a": 5.885, "c": 8.552}, "sites": [["Fe", "4a", 0, 0.75, 0.125], ["Ga", "8d", 0, 0, 0.5], ["O", "16h", 0, 0.0232, 0.2659]], "relaxed_in": "r²SCAN+U (U = 2.5 eV on Fe)", "starting_structure": "a guess, made by putting other elements into another crystal's structure, and relaxing or resizing it with learned potentials"}, "values": {"refractive_index_at_long_wavelengths": 1.93, "electronic_permittivity": 3.74, "refractive_index_at_589_nm": 1.97, "refractive_index_at_589_nm_by_polarisation": {"across c": 1.98, "along c": 1.96}, "birefringence_at_long_wavelengths": 0.015, "birefringence_at_589_nm": 0.017, "abbe_number": null, "onset_of_direct_absorption_at_1_per_μm_eV": 3.57, "onset_above_band_gap_eV": 1.66, "onset_of_direct_absorption_at_10_per_μm_eV": 5.55, "direct_absorption_at_589_nm_per_μm": 0, "efficiency_of_an_ideal_solar_cell_0.5_μm_thick_by_direct_absorption_percent": 0.6}, "ground_state": {"method": "r²SCAN+U", "program": "dft", "energy_above_hull_meV_per_atom": 0, "magnetic_order": "antiferromagnetic"}, "notes_on_the_results": {"notes": ["Every transition is moved up by 0.58 eV, which makes the least direct gap 2.16 eV, as in HSE06. The band gap in HSE06 is 1.92 eV, and without phonons nothing is absorbed between the two.", "The transition across r²SCAN+U's least direct gap, at Γ, is forbidden or nearly so: its Kane energy 2|p|²/m is under 0.01 eV. The first transition at that point whose mean Kane energy is 1 eV or more lies 1.39 eV higher.", "Direct absorption that is under 1 per μm, but can still matter in a thick piece, begins at the least direct gap of 2.16 eV.", "The polarisations' onsets lie close together: their spread, from where one reaches 1 per μm to where all do, is 0.02 eV.", "Up to 9 eV, the mean ε₂, smoothed by 0.1 eV, has peaks of 0.69 at 4.2 eV and 3.0 at 7.6 eV.", "The mean index rises by 0.0309 from 656 to 486 nm, for an Abbe number of 31.5, which doesn't count, since the crystal absorbs at or near those wavelengths.", "Sunlight (AM1.5G) offers 16.6 mA/cm² above the band gap of 1.92 eV, of which a film 500 nm thick on a mirror, with no reflection at its front, absorbs 0.4 by direct transitions. With only the radiative loss of a perfect absorber with that gap, a film's efficiency would be 0.6%.", "The remaining notes are on the crystal's structure and ground state.", "The crystal's relaxation began in space group Fd-3m with 14 atoms in the primitive cell, and didn't keep that symmetry.", "The lowest calculated mixture of competing phases rests on the fitted energy of Fe, with which that metal's compounds are usually off by 0.1 eV for each of its atoms, and seldom by over 0.3. Alloys and other metal-rich compounds of Fe are left out in r²SCAN+U, and one of them might lower the mixture."]}, "run_times": {"this_property": ["HSE06 single point with band energies (14 atoms, 75 k-points, bands at 4 k-points, spin-polarised): 48 s on 16 vCPUs (Intel Xeon).", "r²SCAN+U single point with independent-particle optics (14 atoms, 245 k-points, 112 bands, k·p interpolation between the k-points, spin-polarised): 1.9 min on 4 vCPUs (Intel Xeon).", "r²SCAN+U single point with independent-particle optics (14 atoms, 245 k-points, 1 k-point for the optics, 30 empty bands, spin-polarised): 79 s on 4 vCPUs (Intel Xeon).", "Together these used 26 vCPU-minutes."]}}